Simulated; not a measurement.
{"formula": "Sc2Hf", "space_group": "Cm", "property": "orbital make-up of the electronic states", "method": {"name": "r²SCAN, with Löwdin's projections of the states", "program": "our DFT code", "known_error": "In our tests on 61 crystals, our DFT code and VASP agreed within 0.05 eV on a centre and 1 point on a share nine times in ten, but another choice of orbitals often changes a share by 10 to 60% of itself, and typically moves a centre by 0.1 eV, or by 0.3 for an early metal's d and 0.7 for a metal's p."}, "notes": ["Our DFT code projects the states on free atoms' orbitals, made orthogonal by Löwdin's method, and our own script averages over energy, so counts and shares are approximate.", "A shell's centre is the mean energy of the middle 80% of its filled states, over all its element's atoms, and its marks are the means around their 10% and 90% points. Its count includes its share of the bonds, so a formally empty shell has one too.", "Energies are from the Fermi level, and states are counted down to −17 eV. A shell may have gaps between its marks, so its centre is a mean and needn't be a level. Weight in a distant band can pull a mark far out, and the centre too.", "Densities of states are of both spins, and are converged to about 5%, except beside narrow peaks and in dips. Those at the Fermi level are averaged over about 0.1 eV, so beside a steep edge they take in its tail.", "The rest of the states lies in shells that aren't named, such as most elements' outer s, or in no orbital, as between the atoms. Most metals' empty p shells aren't projected on, so their neighbours' counts and shares take in part of that weight.", "The d shell of Sc is wide enough to take in part of the neighbours' states, so its weight in the filled states and at the Fermi level can be too high.", "These states are calculated without spin–orbit coupling, which would split Hf 5d."], "caution": "The crystal's structure or ground state is in some doubt; see the notes after the results.", "structure": {"cell": {"a": 11.744, "b": 3.19, "c": 8.808, "beta": 120.4}, "sites": [["Sc", "2a", 0, 0, 0], ["Sc", "2a", 0.0154, 0, 0.3699], ["Sc", "2a", 0.2583, 0, 0.99], ["Sc", "2a", 0.7416, 0, 0.3287], ["Hf", "2a", 0.4843, 0, 0.6733], ["Hf", "2a", 0.7527, 0, 0.6735]], "relaxed_in": "r²SCAN", "starting_structure": "a calculated one from the Alexandria database"}, "values": {"filled_shells": {"Sc 3d": {"electrons_per_atom": 1.8, "centre_eV": -0.93, "lower_mark_eV": -2.3, "upper_mark_eV": -0.2}, "Hf 5d": {"electrons_per_atom": 3.2, "centre_eV": -1.23, "lower_mark_eV": -2.6, "upper_mark_eV": -0.3}}, "states_at_the_fermi_level_per_eV_per_atom": 0.84, "mean_states_per_eV_per_atom_in_ranges_from_the_fermi_level": {"−1.5 to 0 eV": 1.22, "−0.3 to 0 eV": 1.19, "0 to 0.3 eV": 0.83, "0 to 1.5 eV": 1.25}, "shares_at_the_fermi_level_percent": {"Sc 3d": 60, "Hf 5d": 25, "the rest": 15}, "states_at_the_fermi_level_per_eV_per_atom_of_its_element": {"Sc 3d": 0.76, "Hf 5d": 0.62}}, "ground_state": {"method": "r²SCAN", "program": "our DFT code", "energy_above_hull_meV_per_atom": 43, "magnetic_order": "antiferromagnetic", "kind_of_order_is_decided_in_this_method": false}, "notes_on_the_results": {"notes": ["Within 1.5 eV of the Fermi level the density of states, per eV and atom and averaged over about 0.1 eV, is highest (2.01) at the upper end of that range. Within 1.5 eV of the Fermi level it is lowest (0.82) at +0.05 eV.", "The remaining notes are on the crystal's structure and ground state.", "Another structure of this formula, one built by analogy with a form of Sc₂Zr, in space group C2/m, lies 22 meV per atom below the crystal.", "The magnetic order is undecided, since the lowest states are too close to rank with confidence. DFT often gives a metal weak moments that the real one lacks, so this one's may not be real."]}, "run_times": {"this_property": ["Our DFT code, r²SCAN single point with density of states (12 atoms, 432 k-points, 2,205-point k-mesh for the density of states, spin-polarised): 5.3 min on 16 vCPUs (AMD EPYC)."]}}